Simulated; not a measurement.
{"formula": "NiCr3(SO4)6", "space_group": "R3", "property": "phonon spectrum", "method": {"name": "harmonic phonons by finite displacements in r²SCAN+U", "program": "The DFT code for the forces and phonopy 4.13 for the interpolation, with our own scripts for the force constants and sums", "known_error": "In our tests on crystals that r²SCAN makes magnetic metals, the highest optical frequency at Γ, without any longitudinal shift, was typically 4% from the measured one and at worst 19% (12 crystals), but it gave a stable ferromagnet (hcp Co) a large imaginary mode in two programs."}, "notes": ["The force constants are from frozen waves at 4 distinct wavevectors, on a superlattice that is at least 16 Å across. The softest waves were calculated again with more k-points.", "The electrons are smeared by 0.15 eV, which weakens any anomaly that comes from the Fermi surface.", "The sums over the modes are given whether or not the crystal survives to each temperature, and leave out anharmonicity, thermal expansion, the electrons' part and the spins' part.", "The forces are those of its calculated ferrimagnetic order at 0 K.", "The k-points can move a metal's low modes far: in our tests a denser mesh raised one by half in one metal, and made a large imaginary one real in another.", "An instability that the Fermi surface causes between the calculated wavevectors could be missed, as could a weak one to a uniform strain.", "The Debye temperature is that of a Debye spectrum with the same mean frequency, and can lie far from the usual one, which rests on the sound waves.", "The dispersion's lines are in the reciprocal axes of the conventional cell, and run from Γ up to the wave that doubles the primitive cell. A point with * is interpolated, which is least sure for the lowest branches, and can make a real mode imaginary. Only the lowest and the highest modes are listed, and … stands for the rest.", "Wavevectors q are in the reciprocal axes of the conventional cell.", "The remaining notes are on the crystal's structure and ground state.", "In our tests on oxides, the gap in r²SCAN with a U missed measured ones by 0.5 eV on average, and was about as often too wide as too narrow.", "r²SCAN+U can choose the wrong magnetic order, or give one to a crystal that really has none."], "caution": "Some of these results are doubtful; see the notes after them.", "values": {"has_imaginary_modes": false, "highest_frequency_cm-1": 1264, "optical_frequencies_at_gamma_cm-1": [79, 79, 106, 106, 115, 124, 124, 128, 151, 152, 152, 161, 162, 162, 175, 182, 182, 194, 194, 200, 200, 200, 208, 225, 227, 227, 237, 240, 240, 247, 261, 269, 269, 275, 285, 285, 302, 321, 321, 343, 343, 343, 363, 374, 374, 422, 422, 432, 432, 447, 461, 461, 462, 465, 475, 475, 480, 569, 569, 583, 586, 586, 599, 606, 609, 609, 617, 617, 620, 646, 646, 647, 667, 667, 676, 887, 954, 954, 979, 979, 980, 1046, 1046, 1052, 1067, 1067, 1078, 1078, 1079, 1089, 1091, 1091, 1132, 1173, 1173, 1192, 1210, 1210, 1262], "frequencies_at_zone_boundary_cm-1": {"q = (1/2, 0, 1/2)": [50, 69, 70, 87, 93, 94, 106, 109, 115, 124, 136, 140, 140, 145, 154, 162, 166, 169, 178, 184, 190, 195, 197, 201, 213, 215, 220, 225, 227, 236, 245, 248, 254, 259, 264, 274, 280, 283, 284, 307, 317, 320, 336, 339, 348, 355, 367, 377, 421, 423, 435, 440, 446, 449, 460, 461, 467, 472, 474, 476, 573, 575, 577, 592, 594, 599, 604, 605, 609, 613, 616, 621, 650, 653, 656, 662, 666, 670, 898, 954, 962, 975, 976, 981, 1046, 1048, 1049, 1066, 1068, 1070, 1079, 1087, 1090, 1092, 1095, 1120, 1172, 1174, 1191, 1206, 1214, 1264], "q = (0, 0, 3/2)": [57, 59, 59, 91, 91, 101, 101, 111, 111, 117, 132, 141, 141, 153, 164, 164, 166, 174, 179, 179, 190, 190, 195, 207, 212, 212, 218, 219, 219, 237, 242, 250, 250, 266, 266, 266, 275, 287, 287, 311, 326, 326, 339, 339, 346, 362, 366, 366, 421, 421, 436, 436, 446, 461, 461, 461, 467, 471, 471, 475, 572, 572, 583, 588, 588, 599, 604, 604, 611, 615, 619, 619, 651, 651, 658, 664, 664, 667, 912, 954, 954, 978, 978, 979, 1046, 1046, 1053, 1066, 1066, 1079, 1079, 1083, 1084, 1093, 1093, 1133, 1172, 1172, 1196, 1210, 1210, 1261], "q = (0, 1/2, 1)": [63, 68, 74, 90, 91, 98, 105, 110, 112, 119, 121, 125, 133, 140, 147, 151, 168, 176, 180, 191, 192, 195, 201, 207, 207, 216, 220, 223, 227, 236, 246, 254, 258, 264, 270, 271, 272, 278, 281, 307, 318, 327, 345, 349, 352, 360, 368, 382, 419, 422, 434, 440, 445, 450, 459, 463, 466, 470, 476, 477, 569, 573, 578, 591, 594, 595, 604, 606, 609, 615, 620, 622, 643, 650, 657, 665, 666, 672, 891, 950, 957, 979, 983, 985, 1047, 1048, 1049, 1065, 1067, 1071, 1077, 1087, 1089, 1092, 1095, 1119, 1170, 1174, 1193, 1207, 1214, 1264]}, "dispersion_cm-1": {"(ζ, 0, 0)": {"ζ = 0": [0, 0, 0, 79, 79, 106, 106, 115, 124, 124, 128, 151, 152, 152, 161, 162, 162, 175, 182, 182, 194, 194, 200, 201, 201, "…", 1132, 1173, 1173, 1192, 1210, 1210, 1262], "ζ = 3/4*": [49, 62, 66, 78, 88, 100, 106, 107, 117, 124, 136, 140, 142, 149, 151, "…", 1173, 1194, 1208, 1212, 1263], "ζ = 3/2": [63, 68, 74, 90, 91, 98, 105, 110, 112, 119, 121, 125, 133, 140, 147, "…", 1174, 1193, 1207, 1214, 1264]}, "(ζ, ζ, 0)": {"ζ = 0": [0, 0, 0, 79, 79, 106, 106, 115, 124, 124, 128, 151, 152, 152, 161, 162, 162, 175, 182, 182, 194, 194, 200, 201, 201, "…", 1132, 1173, 1173, 1192, 1210, 1210, 1262], "ζ = 1/3*": [52, 65, 77, 82, 92, 99, 101, 107, 119, 123, 129, 134, 141, 145, 150, "…", 1174, 1192, 1206, 1215, 1264], "ζ = 1/2": [63, 68, 74, 90, 91, 98, 105, 110, 112, 119, 121, 125, 133, 140, 147, "…", 1174, 1193, 1207, 1214, 1264]}, "(0, 0, ζ)": {"ζ = 0": [0, 0, 0, 79, 79, 106, 106, 115, 124, 124, 128, 151, 152, 152, 161, 162, 162, 175, 182, 182, 194, 194, 200, 201, 201, "…", 1132, 1173, 1173, 1192, 1210, 1210, 1262], "ζ = 3/4*": [41, 43, 60, 79, 80, 92, 101, 102, 125, 126, 145, 146, 146, 150, 160, "…", 1173, 1194, 1210, 1210, 1261], "ζ = 3/2": [57, 59, 59, 91, 91, 101, 101, 111, 111, 117, 132, 141, 141, 153, 164, 164, 166, 174, 179, 179, 190, 190, 195, "…", 1133, 1172, 1172, 1196, 1210, 1210, 1261]}}, "density_of_states": {"bin_width_cm-1": 100, "percent_of_modes": [6, 16, 16, 9, 12, 6, 12, 0, 1, 5, 11, 4, 3]}, "mean_frequency_cm-1": 515, "mean_frequency_by_element_cm-1": {"Ni": 210, "Cr": 310, "S": 667, "O": 515}, "debye_temperature_of_the_mean_frequency_K": 987, "widest_gap_cm-1": 211, "branch_groups": [{"branches": 39, "range_cm-1": [0, 288], "kinetic_energy_percent": {"O": 71, "S": 13}}, {"branches": 9, "range_cm-1": [301, 382], "kinetic_energy_percent": {"Cr": 49, "O": 45}}, {"branches": 2, "range_cm-1": [419, 423], "kinetic_energy_percent": {"O": 94}}, {"branches": 10, "range_cm-1": [432, 480], "kinetic_energy_percent": {"O": 93}}, {"branches": 12, "range_cm-1": [568, 622], "kinetic_energy_percent": {"O": 68, "S": 29}}, {"branches": 6, "range_cm-1": [643, 676], "kinetic_energy_percent": {"O": 67, "S": 28}}, {"branches": 1, "range_cm-1": [887, 912], "kinetic_energy_percent": {"O": 64, "S": 35}}, {"branches": 2, "range_cm-1": [950, 962], "kinetic_energy_percent": {"O": 67, "S": 33}}, {"branches": 3, "range_cm-1": [975, 986], "kinetic_energy_percent": {"O": 67, "S": 33}}, {"branches": 3, "range_cm-1": [1045, 1053], "kinetic_energy_percent": {"O": 91}}, {"branches": 8, "range_cm-1": [1065, 1095], "kinetic_energy_percent": {"O": 74, "S": 26}}, {"branches": 1, "range_cm-1": [1118, 1133], "kinetic_energy_percent": {"O": 64, "S": 36}}, {"branches": 2, "range_cm-1": [1170, 1174], "kinetic_energy_percent": {"O": 60, "S": 40}}, {"branches": 1, "range_cm-1": [1191, 1196], "kinetic_energy_percent": {"O": 59, "S": 41}}, {"branches": 2, "range_cm-1": [1206, 1215], "kinetic_energy_percent": {"O": 58, "S": 42}}, {"branches": 1, "range_cm-1": [1261, 1264], "kinetic_energy_percent": {"O": 59, "S": 41}}], "zero_point_energy_meV_per_atom": 95.7, "vibrational_free_energy_meV_per_atom": {"50 K": 96, "100 K": 94, "200 K": 87, "298 K": 74, "600 K": 3, "1000 K": -142}, "vibrational_entropy_J_per_K_mol_atoms": {"50 K": 1.0, "100 K": 3.9, "200 K": 10.2, "298 K": 15.8, "600 K": 28.9, "1000 K": 40.3}, "isochoric_heat_capacity_J_per_K_mol_atoms": {"50 K": 2.3, "100 K": 6.3, "200 K": 12.1, "298 K": 15.8, "600 K": 21.3, "1000 K": 23.4}, "isochoric_specific_heat_at_298_K_J_per_g_K": 0.678, "mean_on_site_force_constant_N_per_m": {"Ni": 187, "Cr": 363, "S": 1125, "O": 366}, "rms_displacement_along_one_axis_at_298_K_Å": {"Ni": 0.083, "Cr": 0.071, "S": 0.075, "O": 0.11}, "rms_displacement_along_one_axis_at_0_K_Å": {"Ni": 0.042, "Cr": 0.038, "S": 0.04, "O": 0.062}, "rms_displacement_by_axis_at_298_K_Å": {"Ni": {"c": 0.085, "perpendicular to c": 0.082}, "Cr": {"c": 0.071, "perpendicular to c": 0.072}, "S": {"c": 0.079, "perpendicular to c": 0.073}, "O": {"c": 0.117, "perpendicular to c": 0.107}}}, "structure": {"cell": {"a": 8.136, "c": 22.059}, "sites": [["Ni", "3a", 0, 0, -0.0006], ["Cr", "3a", 0, 0, 0.2064], ["Cr", "3a", 0, 0, 0.4937], ["Cr", "3a", 0, 0, 0.6995], ["S", "9b", 0.001, 0.7097, 0.0992], ["S", "9b", 0.0504, 0.3777, 0.2673], ["O", "9b", -0.0154, 0.1897, 0.5424], ["O", "9b", 0.0471, 0.8316, 0.442], ["O", "9b", 0.0864, 0.8612, 0.7489], ["O", "9b", 0.0867, 0.853, 0.0521], ["O", "9b", 0.1418, 0.6875, 0.8238], ["O", "9b", 0.1624, 0.4659, 0.9296], ["O", "9b", 0.1872, 0.4281, 0.6138], ["O", "9b", 0.1996, 0.4448, 0.3157]], "relaxed_in": "r²SCAN+U (U = 2.4 eV on Ni and 1 eV on Cr)", "starting_structure": "a calculated one from the Materials Project"}, "ground_state": {"method": "r²SCAN+U", "program": "dft", "energy_above_hull_meV_per_atom": 17, "magnetic_order": "ferrimagnetic", "kind_of_order_is_decided_in_this_method": false}, "notes_on_the_results": {"notes": ["The zone's boundary is listed only where a wave doubles the cell. The softest mode there has 71% of its kinetic energy on O and 11% on S. O moves furthest.", "It's calculated as a metal, without LO–TO splitting, so if the real crystal has a gap, the top of each band of modes may be too low.", "The remaining notes are on the crystal's structure and ground state.", "The magnetic order is undecided, since the lowest states are too close to rank with confidence."]}, "run_times": {"this_property": ["r²SCAN+U single point, 444 runs (spin-polarised): from 54 s (34 atoms, 128 k-points) to 17 min (68 atoms, 144 k-points) on 16 vCPUs, summing to 47 h.", "phonopy, phonon spectrum and thermal properties from given force constants (34 atoms): 5 s on 4 vCPUs (AMD EPYC).", "phonopy, phonon density of states from given force constants (34 atoms): 4 s on 4 vCPUs (AMD EPYC).", "phonopy, phonon dispersion from given force constants (34 atoms): 2 s on 4 vCPUs (AMD EPYC).", "Together these used 760 vCPU-hours."]}}